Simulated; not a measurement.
{"formula": "Sc2Rh2Ga", "space_group": "Immm", "property": "optical response and colour of a metal", "method": {"name": "r²SCAN", "program": "dft", "known_error": "In our tests on 21 metals, its reflectance near 633 nm missed the measured one by 4 percentage points in the median, but by 19 to 28 in copper, TiN and AuAl₂, and in an earlier test by 38 in VN."}, "notes": ["The spectrum is that of independent particles, without local fields or spin–orbit coupling. The free electrons' damping isn't calculated, but taken as 0.1 eV. The transitions between bands are smeared by 0.1 eV, and their lifetimes, which would smooth peaks and dips, are left out.", "A reflectance is a flat surface's at normal incidence, and the colour is that of its mirror reflection in daylight. They and ε are means over polarisations. The film is free-standing and has that mean ε, and the sunlight is AM1.5G. The sphere is far smaller than the wavelength, and a value for a range is a mean over photon energy. The dip is the lowest clear local minimum from 390 to 750 nm, and its place is only rough.", "The lowest plasmon is taken as the first energy at which ε₁ rises through zero with an ε₂ under 2, or under 5 if that zero is sharp. The strongest peak of energy loss can lie far higher. Over 8 eV ε₁ often grazes zero, so the plasmon can be many eV wide, and another zero could have counted. Its energy hasn't been tested against measurement."], "values": {"unscreened_plasma_energy_of_free_electrons_eV": 4.07, "least_unscreened_plasma_energy_over_polarisations_eV": 2.95, "polarisation_of_plasmon_and_onset": "along a", "lowest_plasmon_eV": 12.18, "interband_onset_eV": null, "reflectance_percent": {"450 nm": 47, "550 nm": 44, "633 nm": 48, "650 nm": 48}, "permittivity_at_633_nm": {"ε1": 5.2, "ε2": 15}, "dip_in_reflectance": {"wavelength_nm": 530, "reflectance_percent": 43}, "interband_ε2": {"0.5 eV": 85, "0.75 eV": 38, "1 eV": 19, "1.25 eV": 14, "1.5 eV": 15, "2 eV": 15, "3 eV": 21, "5 eV": 8.7}, "colour_CIELAB": {"L*": 73, "a*": 4, "b*": -2, "C*": 5}, "sunlight_absorbed_by_an_opaque_piece_percent": 45, "daylight_through_a_10_nm_film_percent": 30, "width_of_hyperbolic_range_eV": 0.0, "absorption_of_a_small_sphere_in_water_um2_per_um3": {"400 to 700 nm": 13, "700 to 1350 nm": 6.2}, "mean_interband_ε2_from_800_to_2500_nm": 29}, "structure": {"cell": {"a": 4.068, "b": 5.616, "c": 7.634}, "sites": [["Sc", "4i", 0, 0, 0.2987], ["Rh", "4g", 0, 0.2621, 0], ["Ga", "2b", 0, 0.5, 0.5]], "relaxed_in": "r²SCAN", "starting_structure": "a calculated one from the Alexandria database"}, "ground_state": {"method": "r²SCAN", "program": "dft", "energy_above_hull_meV_per_atom": 71, "magnetic_order": "none"}, "notes_on_the_results": {"notes": ["The free electrons' plasma energy is 4.07 eV (5.4 along a, 3.0 along b and 3.4 along c). The plasmon is given for light polarised along a, where the crystal conducts best. That polarisation's ε₁ first rises through zero at 2.26 eV, but with an ε₂ of 9.1 that is too damped to count as a plasmon. The lowest zero that is sharp, or has little loss, is the plasmon at 12.18 eV.", "Up to 8 eV, the mean ε₂ of the transitions between bands has a local peak of 21 at 3.0 eV. For light polarised along a, the ε₂ of the transitions between bands is already over 1 at 0.3 eV, the lowest energy that is looked at, so no onset is given. A clear window, in which it stays under 1 just above the plasmon, is looked for only where the plasmon lies under 5 eV.", "At 633 nm, by axis, ε is −4.0 + 9.3i along a, 11 + 21i along b and 8.7 + 13i along c. Depending on the polarisation, it reflects 52% along a, 50% along b and 41% along c, a contrast of 11 points.", "The absorption of a small sphere of it in water has no strong, clear peak between 0.5 and 5 eV, but rises to 62 μm² per μm³ by 5 eV. The sphere's plasmon needs ε₁ near −3.5 and a small ε₂.", "From 0.74 eV to 2.25 eV, ε₁ is negative for one polarisation and positive for another, and that is the widest of several such stretches. But to count as hyperbolic it has to be larger in size than ε₂ in both, and no such range is 0.05 eV wide. Within that stretch it comes nearest at 1.28 eV, where ε is −24 + 17i along a, 14 + 15i along b and −0.23 + 13i along c."]}, "run_times": {"this_property": ["r²SCAN single point with independent-particle optics (5 atoms, 768 k-points, 384-point k-mesh for the optics, 83 bands, k·p interpolation between the k-points): 37 s on 4 vCPUs (AMD EPYC)."]}}